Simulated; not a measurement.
{"formula": "Ba2FeF6", "space_group": "Cmce", "property": "electronic permittivity and Born charges", "method": {"name": "HSE06 perturbation theory, with the ions held, on the structure from r²SCAN+U (U = 2.5 eV on Fe), in its magnetic order", "program": "dft", "known_error": "In our tests of HSE06 on 15 magnetic insulators, beside four in which it gave no value or didn't finish, the electronic permittivity was typically 6% from the measured one, and no crystal's mean error was much over 10%, except in two compounds of Eu, whose values were 20 and 51% too high."}, "notes": ["The indices and the reflectance, at normal incidence, hold well below the gap and above the vibrations, and the polarisability is by Clausius and Mossotti's relation. A single permittivity is a mean over directions, and the single index and the reflectance follow from the mean electronic permittivity. The principal indices are listed lowest first, and the birefringence is their spread.", "Tensors have x along a and y in the plane of a and b, and a Born tensor is that of the atom at its site's listed position, with a row for each direction of the field. An element's sites are numbered in the structure's order.", "The structure's stability wasn't tested in HSE06.", "The remaining notes are on the crystal's structure and ground state.", "In our tests on five chlorides and bromides, the gap in r²SCAN with a U was up to 1.5 eV too narrow. We have tested no fluoride, whose gap may be several eV too narrow.", "r²SCAN+U can choose the wrong magnetic order, or give one to a crystal that really has none."], "caution": "The crystal's structure or ground state is in some doubt; see the notes after the results.", "structure": {"cell": {"a": 17.39, "b": 6.111, "c": 6.108}, "sites": [["Ba", "8d", 0.3395, 0, 0], ["Fe", "4a", 0, 0, 0], ["F", "8e", 0.25, 0.2454, 0.25], ["F", "16g", 0.0793, 0.1616, 0.838]], "relaxed_in": "r²SCAN+U (U = 2.5 eV on Fe)", "starting_structure": "a calculated one from the Open Quantum Materials Database"}, "values": {"electronic_permittivity": 2.23, "refractive_index": 1.49, "principal_refractive_indices": [1.488, 1.495, 1.496], "birefringence": 0.008, "reflectance_below_the_gap": 0.039, "electronic_polarisability_Å3_per_formula_unit": 11.3, "electronic_permittivity_tensor": [[2.21, 0, 0], [0, 2.24, 0], [0, 0, 2.24]], "born_charges_e": [{"site": "Ba", "mean": 2.59, "tensor": [[2.51, 0, 0], [0, 2.64, 0.03], [0, 0, 2.64]]}, {"site": "Fe", "mean": 2.16, "tensor": [[2.63, 0, 0], [0, 1.93, -0.66], [0, -0.66, 1.93]]}, {"site": "F1", "mean": -1.29, "tensor": [[-1.29, 0, 0.03], [0, -1.29, 0], [0.03, 0, -1.29]]}, {"site": "F2", "mean": -1.19, "tensor": [[-1.26, -0.29, 0.29], [-0.26, -1.16, 0.04], [0.26, 0.04, -1.16]]}]}, "ground_state": {"method": "r²SCAN+U", "program": "dft", "energy_above_hull_meV_per_atom": 49, "magnetic_order": "ferromagnetic", "kind_of_order_is_decided_in_this_method": false}, "notes_on_the_results": {"notes": ["The remaining notes are on the crystal's structure and ground state.", "The magnetic order is undecided, since the lowest states are too close to rank with confidence."]}, "run_times": {"this_property": ["HSE06 single point (18 atoms, 15 k-points, spin-polarised): 99 s on 16 vCPUs (Intel Xeon).", "HSE06 DFPT permittivity and Born charges with their ground state (18 atoms, 15 k-points, further k-points of its own for the field's response, spin-polarised): 3.5 min on 32 vCPUs (Intel Xeon).", "Together these used 2.3 vCPU-hours."]}}